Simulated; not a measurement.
{"formula": "MgMnSe2", "space_group": "P-4m2", "property": "dielectric response", "method": {"name": "r²SCAN+rVV10 finite displacements for the vibrations and the Born charges, by forces and Berry phases, and HSE06 perturbation theory for the electronic permittivity, at 0 K, in its magnetic order", "program": "dft", "known_error": "In our tests of this method on magnetic insulators in which HSE06 gave a value, most of them with a U, the electronic permittivity was typically 5% from the measured one (12 crystals, whose mean errors reached 10%), and the static one typically 7% (15, many measured at room temperature, whose mean errors reached 21%)."}, "notes": ["Perturbation theory here doesn't take r²SCAN with spin, so the electronic permittivity is HSE06's, on the same structure.", "The indices and the reflectance, at normal incidence, hold well below the gap and above the vibrations, and the polarisability is by Clausius and Mossotti's relation. A single permittivity is a mean over directions, and the single index and the reflectance follow from the mean electronic permittivity. The principal indices are listed lowest first, and the birefringence is their spread.", "Tensors have x along a and y in the plane of a and b, and a Born tensor is that of the atom at its site's listed position, with a row for each direction of the field.", "The listed frequencies are harmonic, at Γ and transverse, with each degenerate set given once. Stability away from Γ wasn't calculated.", "The static permittivity is for a cell that keeps its shape, so it leaves out any part from a piezoelectric strain.", "The remaining notes are on the crystal's structure and ground state.", "Without a U, the gap in r²SCAN+rVV10 of a compound with moments on an open d shell can be several times too narrow.", "r²SCAN+rVV10 can choose the wrong magnetic order, or give one to a crystal that really has none."], "structure": {"cell": {"a": 4.152, "c": 5.878}, "sites": [["Mg", "1a", 0, 0, 0], ["Mn", "1c", 0.5, 0.5, 0.5], ["Se", "2g", 0, 0.5, 0.255]], "relaxed_in": "r²SCAN+rVV10", "starting_structure": "a calculated one, made by putting other elements into a structure from the Materials Project or the Crystallography Open Database and relaxing it with the learned potential PET-OMat"}, "values": {"static_permittivity": 7.16, "electronic_permittivity": 4.79, "ionic_permittivity": 2.37, "refractive_index": 2.19, "principal_refractive_indices": [2.173, 2.195, 2.195], "birefringence": 0.023, "reflectance_below_the_gap": 0.139, "electronic_polarisability_Å3_per_formula_unit": 13.5, "static_permittivity_tensor": [[7.18, 0, 0], [0, 7.18, 0], [0, 0, 7.11]], "electronic_permittivity_tensor": [[4.82, 0, 0], [0, 4.82, 0], [0, 0, 4.72]], "born_charges_e": [{"site": "Mg", "mean": 1.96, "tensor": [[1.85, 0, 0], [0, 1.85, 0], [0, 0, 2.2]]}, {"site": "Mn", "mean": 1.81, "tensor": [[1.92, 0, 0], [0, 1.92, 0], [0, 0, 1.57]]}, {"site": "Se", "mean": -1.88, "tensor": [[-2.11, 0, 0], [0, -1.66, 0], [0, 0, -1.88]]}], "infrared_active_frequencies_cm-1": [72, 215, 219, 275, 297], "permittivity_that_each_adds": [0.01, 0.38, 0.78, 0.79, 0.41], "other_optical_frequencies_cm-1": [173], "highest_polar_longitudinal_frequency_cm-1": 340}, "ground_state": {"method": "r²SCAN+rVV10", "program": "dft", "energy_above_hull_meV_per_atom": 29, "magnetic_order": "antiferromagnetic"}, "notes_on_the_results": {"notes": ["Of the 2.37 that the ions add to the mean permittivity, 0.79 comes from the vibration at 275 cm⁻¹ (kinetic energy 76% Mg and 24% Se), 0.78 from that at 219 cm⁻¹ (56% Mn and 44% Se) and 0.41 from that at 297 cm⁻¹ (90% Mg). The lowest vibration that adds 0.1 or more is at 215 cm⁻¹ (74% Mn and 26% Se), and adds 0.38. The polar vibrations' mean frequency, weighted by what each adds and taken over inverse squares, is 244 cm⁻¹. That leaves out those under 215 cm⁻¹, which together add only 0.01.", "The lowest optical vibration's kinetic energy is 65% Se, 21% Mn and 14% Mg, and the highest one's 90% Mg.", "For comparison, the crystal was relaxed again and calculated wholly in PBEsol, with a U of 3.9 eV on Mn, without dispersion forces. Its volume there is 2.1% larger. Its gap on the k-mesh is then 2.38 eV. That gives a mean electronic permittivity of 5.29 and a static one of 7.71, with the lowest vibration at 67 cm⁻¹. That relaxation, and any run in PBEsol with phonons or Berry phases, count in this record's times, but not in its values."]}, "run_times": {"this_property": ["r²SCAN+rVV10 finite-difference Γ-point phonons with their ground state (8 atoms, 75 k-points, spin-polarised): 41 s on 16 vCPUs (AMD EPYC).", "r²SCAN+rVV10 single point with Berry-phase polarisation, 2 runs (8 atoms, 5×5×5 k-mesh, spin-polarised): 12 to 18 s each on 4 vCPUs (AMD EPYC).", "r²SCAN+rVV10 single point with Berry-phase polarisation, 6 runs (8 atoms, 5×5×5 k-mesh, spin-polarised): 10 to 17 s each on 16 vCPUs, summing to 81 s.", "HSE06 single point (8 atoms, 3×3×3 k-mesh, spin-polarised): 18 s on 16 vCPUs (AMD EPYC).", "HSE06 DFPT permittivity and Born charges with their ground state (8 atoms, 3×3×3 k-mesh, further k-points of its own for the field's response, spin-polarised): 98 s on 32 vCPUs (AMD EPYC).", "PBEsol+U single point, 2 runs (8 atoms, spin-polarised): 9 s (75 k-points) and 12 s (200 k-points) on 4 vCPUs (AMD EPYC).", "PBEsol+U relaxation (8 atoms, 75 k-points, spin-polarised, 4 steps): 11 s on 4 vCPUs (AMD EPYC).", "PBEsol+U single point with band energies, 2 runs (8 atoms, 200 k-points, spin-polarised): 14 s (bands at 3 k-points) and 33 s (bands at 49 k-points) on 4 vCPUs (AMD EPYC).", "PBEsol+U DFPT Γ-point phonons, permittivity and Born charges with their ground state (8 atoms, 75 k-points, further k-points of its own for the field's response, spin-polarised): 27 s on 16 vCPUs (AMD EPYC).", "Together these used 1.7 vCPU-hours."]}}